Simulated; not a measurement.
{"formula": "Y3Au4Ge2", "space_group": "C2/m", "property": "orbital make-up of the electronic states", "method": {"name": "r²SCAN, with Löwdin's projections of the states", "program": "our DFT code", "known_error": "In our tests on 61 crystals, our DFT code and VASP agreed within 0.05 eV on a centre and 1 point on a share nine times in ten, but another choice of orbitals often changes a share by 10 to 60% of itself, and typically moves a centre by 0.1 eV, or by 0.3 for an early metal's d and 0.7 for a metal's p."}, "notes": ["Our DFT code projects the states on free atoms' orbitals, made orthogonal by Löwdin's method, and our own script averages over energy, so counts and shares are approximate.", "A shell's centre is the mean energy of the middle 80% of its filled states, over all its element's atoms, and its marks are the means around their 10% and 90% points. Its count includes its share of the bonds, so a formally empty shell has one too.", "Energies are from the Fermi level, and states are counted down to −12 eV, or −17 for Y 4d, Ge 4s and Ge 4p. A shell may have gaps between its marks, so its centre is a mean and needn't be a level. Weight in a distant band can pull a mark far out, and the centre too.", "Densities of states are of both spins, and are converged to about 5%, except beside narrow peaks and in dips. Those at the Fermi level are averaged over about 0.1 eV, so beside a steep edge they take in its tail.", "The rest of the states lies in shells that aren't named, such as most elements' outer s, or in no orbital, as between the atoms. Most metals' empty p shells aren't projected on, so their neighbours' counts and shares take in part of that weight.", "The d shell of Y is wide enough to take in part of the neighbours' states, so its weight in the filled states and at the Fermi level can be too high.", "These states are calculated without spin–orbit coupling, which would split Au 5d."], "structure": {"cell": {"a": 10.704, "b": 4.454, "c": 8.695, "beta": 112.85}, "sites": [["Y", "2a", 0, 0, 0], ["Y", "4i", 0.3384, 0, 0.3283], ["Au", "4i", 0.0667, 0, 0.3933], ["Au", "4i", 0.2871, 0, 0.9399], ["Ge", "4i", 0.3905, 0, 0.7216]], "relaxed_in": "r²SCAN", "starting_structure": "a calculated one from the Alexandria database"}, "values": {"filled_shells": {"Y 4d": {"electrons_per_atom": 2.0, "centre_eV": -2.92, "lower_mark_eV": -7.1, "upper_mark_eV": -0.4}, "Au 5d": {"electrons_per_atom": 9.6, "centre_eV": -5.12, "lower_mark_eV": -6.3, "upper_mark_eV": -3.7}, "Ge 4s": {"electrons_per_atom": 1.5, "centre_eV": -9.0, "lower_mark_eV": -10.2, "upper_mark_eV": -3.3}, "Ge 4p": {"electrons_per_atom": 3.4, "centre_eV": -2.95, "lower_mark_eV": -6.3, "upper_mark_eV": -0.6}}, "states_at_the_fermi_level_per_eV_per_atom": 0.27, "mean_states_per_eV_per_atom_in_ranges_from_the_fermi_level": {"−1.5 to 0 eV": 0.47, "−0.3 to 0 eV": 0.35, "0 to 0.3 eV": 0.26, "0 to 1.5 eV": 0.47}, "shares_at_the_fermi_level_percent": {"Y 4d": 48, "Ge 4p": 26, "Au 5d": 9, "Ge 4s": 1, "the rest": 16}, "states_at_the_fermi_level_per_eV_per_atom_of_its_element": {"Y 4d": 0.38, "Au 5d": 0.053, "Ge 4s": 0.011, "Ge 4p": 0.32}}, "ground_state": {"method": "r²SCAN", "program": "our DFT code", "energy_above_hull_meV_per_atom": 39, "magnetic_order": "none"}, "notes_on_the_results": {"notes": ["Within 1.5 eV of the Fermi level the density of states, per eV and atom and averaged over about 0.1 eV, is highest (0.75) at +0.75 eV. Within 1.5 eV of the Fermi level it is lowest (0.24) at +0.10 eV."]}, "run_times": {"this_property": ["Our DFT code, r²SCAN single point with density of states (9 atoms, 9×9×9 k-mesh, 17×17×17 k-mesh for the density of states): 1.7 min on 16 vCPUs (AMD EPYC)."]}}